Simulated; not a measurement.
{"formula": "La3Pd2Au9", "space_group": "Immm", "property": "orbital make-up of the electronic states", "method": {"name": "r²SCAN, with Löwdin's projections of the states", "program": "our DFT code", "known_error": "In our tests on 61 crystals, our DFT code and VASP agreed within 0.05 eV on a centre and 1 point on a share nine times in ten, but another choice of orbitals often changes a share by 10 to 60% of itself, and typically moves a centre by 0.1 eV, or by 0.3 for an early metal's d and 0.7 for a metal's p."}, "notes": ["Our DFT code projects the states on free atoms' orbitals, made orthogonal by Löwdin's method, and our own script averages over energy, so counts and shares are approximate.", "A shell's centre is the mean energy of the middle 80% of its filled states, over all its element's atoms, and its marks are the means around their 10% and 90% points. Its count includes its share of the bonds, so a formally empty shell has one too.", "Energies are from the Fermi level, and states are counted down to −12 eV, or −17 for La 5d. A shell may have gaps between its marks, so its centre is a mean and needn't be a level. Weight in a distant band can pull a mark far out, and the centre too.", "Densities of states are of both spins, and are converged to about 5%, except beside narrow peaks and in dips. Those at the Fermi level are averaged over about 0.1 eV, so beside a steep edge they take in its tail.", "The d shell of La is wide enough to take in part of the neighbours' states, so its weight in the filled states and at the Fermi level can be too high.", "The f shell of La is empty in the free atom, so its count is mixed in from other states, and its weight in the filled states and at the Fermi level depends much on the projection.", "These states are calculated without spin–orbit coupling, which would split Au 5d."], "caution": "Some of these results are doubtful; see the notes after them.", "structure": {"cell": {"a": 4.607, "b": 9.97, "c": 13.026}, "sites": [["La", "2a", 0, 0, 0], ["La", "4i", 0, 0, 0.3043], ["Pd", "4h", 0, 0.1669, 0.5], ["Au", "2d", 0.5, 0, 0.5], ["Au", "8l", 0, 0.2766, 0.1234], ["Au", "8l", 0, 0.3636, 0.3389]], "relaxed_in": "r²SCAN", "starting_structure": "a calculated one from the Alexandria database"}, "values": {"filled_shells": {"La 5d": {"electrons_per_atom": 2.1, "centre_eV": -3.18, "lower_mark_eV": -6.2, "upper_mark_eV": -0.4}, "La 4f": {"electrons_per_atom": 0.2, "centre_eV": -2.59, "lower_mark_eV": -5.6, "upper_mark_eV": -0.3}, "Pd 4d": {"electrons_per_atom": 9.4, "centre_eV": -2.72, "lower_mark_eV": -5.1, "upper_mark_eV": -1.6}, "Au 5d": {"electrons_per_atom": 9.7, "centre_eV": -4.63, "lower_mark_eV": -6.1, "upper_mark_eV": -2.7}}, "states_at_the_fermi_level_per_eV_per_atom": 0.33, "mean_states_per_eV_per_atom_in_ranges_from_the_fermi_level": {"−1.5 to 0 eV": 0.35, "−0.3 to 0 eV": 0.33, "0 to 0.3 eV": 0.43, "0 to 1.5 eV": 0.67}, "shares_at_the_fermi_level_percent": {"La 5d": 36, "Au 5d": 11, "Pd 4d": 7, "La 4f": 5, "the rest": 40}, "states_at_the_fermi_level_per_eV_per_atom_of_its_element": {"La 5d": 0.56, "La 4f": 0.079, "Pd 4d": 0.17, "Au 5d": 0.06}}, "ground_state": {"method": "r²SCAN", "program": "our DFT code", "energy_above_hull_meV_per_atom": 43, "magnetic_order": "none"}, "notes_on_the_results": {"notes": ["Within 1.5 eV of the Fermi level the density of states, per eV and atom and averaged over about 0.1 eV, is highest (1.31) at the upper end of that range. Within 1.5 eV of the Fermi level it is lowest (0.32) at −0.10 eV.", "The rest of the states lies in shells that aren't named, such as most elements' outer s, or in no orbital, as between the atoms. At the Fermi level it is so large that the named shells are a poor description. Most metals' empty p shells aren't projected on, so their neighbours' counts and shares take in part of that weight."]}, "run_times": {"this_property": ["Our DFT code, r²SCAN single point with density of states (14 atoms, 9×9×9 k-mesh, 16×16×16 k-mesh for the density of states): 3.4 min on 16 vCPUs (Intel Xeon)."]}}